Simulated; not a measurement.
{"material": "NbRh on H-terminated diamond(111)", "family": "contacts to diamond", "design": {"semiconductor": "diamond", "face": "(111)", "contact": "NbRh", "termination": "H"}, "name": "NbRh on H-terminated diamond(111)", "semiconductor": "diamond", "semiconductor_face": "(111)", "contact": "NbRh", "contact_structure": "relaxed from COD 2310202", "contact_space_group": "P4/mmm", "spin": "none, so any magnetic order is left out", "terminating_element": "H", "segregated_element": null, "method": "Periodic cells of alternating semiconductor and contact, each with two interfaces and its own orientation of the contact, which takes the strain. The learned potential PET-MAD chose each cell's endings and arrangement. Our DFT code then relaxed all but the semiconductor's middle in r²SCAN (PAW, 480 eV). A barrier joins r²SCAN's Fermi level to the bulk's HSE06 band edges through the electrostatic potential in that middle, with spin–orbit coupling in the valence edge. It and the interface energy are means of the cell's two interfaces. The interface energy is against the bulk semiconductor and the strained contact, whose strain energy is the learned potential's, at the chemical potentials given, which are in the middle of any range that is left free, and against the pure element for any added atoms. That with no reservoir has each cell at the potentials that favour it least, of those that the two crystals allow. A relaxation has settled once its forces are under 0.12 eV/Å and the next step promises under 0.03 eV, or once they are under 0.35 eV/Å and two steps have gained under 0.03 eV.", "check_against_measurements": {"summary": "This method failed its comparison with measurements on such contacts. Against published hole barriers of 38 contacts on bare or terminated diamond, it was 0.62 eV off (root mean square), and 0.31 eV too high on average. The difference between two contacts or terminations was 0.66 eV off, which ties with the 0.67 eV of predicting none. Compounds and interface energies are unchecked. That comparison came before terminated faces were made to keep their order, and a rerun of most of those cases was no better. The calculated gap is 5.30 eV, against a measured 5.47 (as quoted by Baumann and Nemanich, Journal of Applied Physics 83, 2072, 1998). So these values are this method's, and aren't known to be a real contact's.", "properties": {}}, "notes": ["every interface is clean and at 0 K; the search lets the outer 3 to 4 Å of each crystal mix, which for a reactive metal can take up most or all of the contact, as that may be only 11 Å thick", "the search is short and can miss the lowest arrangement, and the barriers have no image lowering or band bending", "the k-mesh is shifted to leave out the zone's centre, so states at a band's very edge aren't sampled; a negative barrier means that the Fermi level lies in the band, and its size is rough", "VASP supplied the band edges' small steps from the k-mesh to the true extrema, and the spin–orbit shift", "each face has one terminating atom for each of its outer atoms, and the search favoured arrangements that keep that layer on it under the contact"], "electron_barrier_eV": 4.09, "hole_barrier_eV": 1.2, "hse06_band_gap_eV": 5.3, "interface_energy_J_per_m2": 1.13, "interface_energy_with_no_reservoir_J_per_m2": 1.35, "values_are": "means over the cells", "cells_without_a_result": 0, "barrier_standard_error_eV": 0.1, "barrier_standard_error_is": "from these cells' scatter", "chemical_potentials_against_the_elements_eV": {"C": 0.0, "Nb": -0.45, "Rh": -0.45}, "cells": [{"contact_face": "(100)", "contact_strains_percent": [5.7, -5.3], "area_angstrom2": 43.9, "formula": "C176H16Nb16Rh20", "electron_barrier_eV": 3.94, "hole_barrier_eV": 1.36, "interface_energy_J_per_m2": 1.07, "k_mesh": [6, 4, 1], "largest_force_eV_per_angstrom": 0.125, "relaxation_settled": true, "thickest_mixed_layer_angstrom": 0.0, "contact_atoms": 36, "contact_atoms_over_3.6_angstrom_from_the_semiconductors": 28, "structure_from_the_learned_potential": {"lattice_angstrom": [[-5.035, 0.0, 0.0], [2.518, -8.722, 0.0], [0.593, -0.846, 38.806]], "species": ["Rh", "Rh", "Rh", "Rh", "Nb", "Nb", "Nb", "Nb", "Rh", "Rh", "Rh", "Rh", "H", "H", "H", "H", "H", "H", "H", "H", "C", "C", "C", "C", "C", "C", "C", "C", "C", "C", "C", "C", "C", "C", "C", "C", "C", "C", "C", "C", "C", "C", "C", "C", "C", "C", "C", "C", "C", "C", "C", "C", "C", "C", "C", "C", "C", "C", "C", "C", "C", "C", "C", "C", "C", "C", "C", "C", "C", "C", "C", "C", "C", "C", "C", "C", "C", "C", "C", "C", "C", "C", "C", "C", "C", "C", "C", "C", "C", "C", "C", "C", "C", "C", "C", "C", "C", "C", "C", "C", "C", "C", "C", "C", "C", "C", "C", "C", "C", "C", "C", "C", "C", "C", "C", "C", "C", "C", "C", "C", "C", "C", "C", "C", "C", "C", "C", "C", "C", "C", "C", "C", "C", "C", "C", "C", "C", "C", "C", "C", "C", "C", "C", "C", "C", "C", "C", "C", "C", "C", "C", "C", "C", "C", "C", "C", "C", "C", "C", "C", "C", "C", "C", "C", "C", "C", "C", "C", "C", "C", "C", "C", "C", "C", "C", "C", "C", "C", "C", "C", "C", "C", "C", "C", "C", "C", "C", "C", "C", "C", "C", "C", "C", "C", "C", "C", "H", "H", "H", "H", "H", "H", "H", "H", "Rh", "Rh", "Rh", "Rh", "Nb", "Nb", "Nb", "Nb", "Rh", "Rh", "Rh", "Rh", "Nb", "Nb", "Nb", "Nb", "Rh", "Rh", "Rh", "Rh", "Nb", "Nb", "Nb", "Nb"], "cartesian_positions_angstrom": [[1.277, -8.664, -16.564], [-4.363, -2.118, -16.548], [-0.645, -6.498, -16.554], [-2.507, -4.313, -16.541], [0.011, -4.306, -15.041], [1.832, -6.474, -15.047], [-1.804, -2.142, -15.041], [-1.24, -8.672, -15.041], [-2.511, -4.313, -13.817], [-4.299, -2.112, -13.818], [-0.715, -6.507, -13.824], [1.276, -8.666, -13.827], [-1.25, -6.536, -11.616], [-2.514, -4.354, -11.624], [-3.78, -2.187, -11.622], [-2.505, -0.004, -11.609], [-1.272, -2.193, -11.604], [2.517, -8.73, -11.61], [1.263, -6.534, -11.593], [-0.001, -4.363, -11.606], [-1.262, -2.188, -10.5], [1.26, -6.542, -10.488], [-2.515, -0.007, -10.498], [-1.255, -6.542, -10.492], [-0.002, -0.003, -10.498], [-3.778, -2.184, -10.498], [0.0, -4.364, -10.502], [-2.517, -4.363, -10.498], [-2.514, -5.815, -10.016], [-1.257, -7.998, -10.022], [-3.776, -3.638, -10.017], [-2.519, -1.46, -10.012], [-1.258, -3.641, -10.013], [-0.001, -1.459, -10.015], [0.001, -5.815, -10.009], [1.258, -7.997, -10.014], [-2.514, -5.825, -8.466], [-1.257, -3.638, -8.464], [-3.777, -3.638, -8.466], [-1.257, -8.001, -8.47], [-2.518, -1.456, -8.461], [0.002, -5.82, -8.461], [0.001, -1.454, -8.468], [1.261, -7.999, -8.47], [-2.518, -2.913, -7.959], [0.002, -7.275, -7.955], [0.0, -2.908, -7.958], [-3.778, -0.73, -7.952], [-2.516, -7.278, -7.95], [-1.257, -0.729, -7.953], [1.264, -5.093, -7.959], [-1.26, -5.092, -7.957], [0.0, -7.264, -6.416], [0.0, -2.91, -6.418], [-1.26, -0.732, -6.414], [-2.518, -2.907, -6.42], [-3.776, -0.73, -6.414], [-2.52, -7.268, -6.41], [1.258, -5.086, -6.418], [-1.259, -5.088, -6.418], [-0.0, -0.003, -5.905], [-3.777, -2.184, -5.903], [-1.259, -2.185, -5.901], [1.257, -6.539, -5.901], [-1.259, -6.541, -5.901], [-2.518, 0.001, -5.905], [-2.518, -4.36, -5.906], [-0.001, -4.362, -5.899], [1.258, -6.537, -4.361], [-3.778, -2.176, -4.362], [-1.259, -2.178, -4.361], [-1.259, -6.54, -4.36], [-0.001, 0.006, -4.365], [-0.002, -4.359, -4.359], [-2.52, -4.357, -4.365], [-0.001, -8.721, -4.363], [-0.001, -1.447, -3.85], [1.256, -7.993, -3.85], [-0.001, -5.812, -3.847], [-2.518, -1.452, -3.848], [-1.259, -7.995, -3.849], [-2.518, -5.81, -3.849], [-3.779, -3.631, -3.849], [-1.261, -3.632, -3.848], [0.0, -1.454, -2.313], [1.259, -7.995, -2.313], [0.0, -5.814, -2.313], [-2.518, -1.454, -2.313], [-1.259, -7.995, -2.313], [-2.518, -5.814, -2.313], [-3.777, -3.634, -2.313], [-1.259, -3.634, -2.313], [-3.777, -0.727, -1.799], [-2.518, -7.268, -1.799], [1.259, -5.088, -1.799], [-1.259, -0.727, -1.799], [0.0, -7.268, -1.799], [-1.259, -5.088, -1.799], [-2.518, -2.907, -1.799], [0.0, -2.907, -1.799], [-3.777, -0.727, -0.257], [-2.518, -7.268, -0.257], [1.259, -5.088, -0.257], [-1.259, -0.727, -0.257], [0.0, -7.268, -0.257], [-1.259, -5.088, -0.257], [-2.518, -2.907, -0.257], [0.0, -2.907, -0.257], [-2.518, 0.0, 0.257], [-1.259, -6.541, 0.257], [-2.518, -4.361, 0.257], [0.0, 0.0, 0.257], [1.259, -6.541, 0.257], [0.0, -4.361, 0.257], [-1.259, -2.18, 0.257], [-3.777, -2.18, 0.257], [-2.518, 0.0, 1.799], [-1.259, -6.541, 1.799], [-2.518, -4.361, 1.799], [0.0, 0.0, 1.799], [1.259, -6.541, 1.799], [0.0, -4.361, 1.799], [-1.259, -2.18, 1.799], [-3.777, -2.18, 1.799], [1.259, -7.995, 2.313], [0.0, -5.814, 2.313], [-1.259, -3.634, 2.313], [-1.259, -7.995, 2.313], [-2.518, -5.814, 2.313], [-3.777, -3.634, 2.313], [0.0, -1.454, 2.313], [-2.518, -1.454, 2.313], [1.259, -7.995, 3.849], [0.002, -5.815, 3.848], [-1.256, -3.634, 3.848], [-1.256, -7.995, 3.85], [-2.515, -5.809, 3.85], [-3.774, -3.637, 3.85], [-0.001, -1.455, 3.847], [-2.518, -1.453, 3.849], [-2.516, -2.908, 4.363], [-3.779, -0.728, 4.364], [-2.516, -7.266, 4.362], [-1.259, -0.728, 4.363], [-1.254, -5.087, 4.365], [0.002, -7.267, 4.367], [0.003, -2.908, 4.364], [1.259, -5.09, 4.366], [-1.258, -0.727, 5.903], [-3.775, -0.728, 5.905], [0.001, -7.267, 5.905], [-2.518, -7.267, 5.904], [-2.515, -2.906, 5.903], [-1.254, -5.09, 5.907], [0.001, -2.905, 5.904], [1.264, -5.087, 5.908], [-3.773, -2.183, 6.42], [-5.036, -0.001, 6.414], [1.258, -6.542, 6.422], [0.002, -8.722, 6.416], [-2.513, -4.357, 6.417], [0.005, -4.357, 6.425], [-1.259, -2.18, 6.418], [-1.258, -6.545, 6.42], [-3.774, -2.182, 7.959], [0.006, -8.717, 7.956], [-5.035, -0.0, 7.954], [1.262, -6.537, 7.962], [-1.257, -2.178, 7.957], [-2.517, -4.359, 7.955], [-1.255, -6.544, 7.958], [-0.001, -4.364, 7.965], [1.264, -7.992, 8.471], [-1.258, -7.997, 8.468], [-2.516, -1.451, 8.466], [-3.776, -3.635, 8.466], [-2.511, -5.811, 8.469], [-1.26, -3.633, 8.47], [0.003, -1.454, 8.472], [-0.001, -5.817, 8.477], [-3.773, -3.632, 10.013], [-1.257, -7.995, 10.017], [0.004, -1.456, 10.021], [-2.517, -5.813, 10.016], [1.264, -7.995, 10.02], [-2.516, -1.453, 10.015], [-1.26, -3.634, 10.023], [0.003, -5.814, 10.027], [0.004, -7.27, 10.497], [-1.26, -5.088, 10.498], [-2.516, -7.266, 10.5], [-1.255, -0.727, 10.494], [-3.773, -0.727, 10.499], [1.262, -5.085, 10.503], [0.006, -2.91, 10.505], [-2.519, -2.904, 10.498], [-2.517, -7.266, 11.604], [-3.779, -0.726, 11.603], [1.268, -5.082, 11.608], [-2.523, -2.901, 11.608], [0.016, -2.905, 11.618], [-1.255, -5.085, 11.621], [-1.235, -0.719, 11.618], [0.004, -7.271, 11.624], [-3.839, -2.958, 13.825], [-1.838, -5.115, 13.826], [-0.761, -0.784, 13.818], [-0.028, -7.305, 13.82], [-1.312, -2.95, 15.039], [0.658, -5.148, 15.041], [-3.248, -0.763, 15.038], [-2.541, -7.321, 15.037], [-0.022, -7.315, 16.544], [-0.686, -0.788, 16.548], [-1.894, -5.134, 16.557], [-3.82, -2.969, 16.562], [-1.294, -2.961, 17.999], [-3.192, -0.776, 17.958], [0.614, -5.148, 17.997], [-2.544, -7.323, 17.956], [-3.801, -2.969, 19.41], [-0.66, -0.785, 19.397], [-1.911, -5.149, 19.412], [-0.031, -7.327, 19.399], [-1.268, -2.974, 20.838], [-3.173, -0.787, 20.799], [0.603, -5.148, 20.852], [-2.562, -7.322, 20.811]]}, "structure_relaxed_in_r2scan": {"lattice_angstrom": [[-5.035, 0.0, 0.0], [2.518, -8.722, 0.0], [0.578, -0.77, 38.735]], "species": ["Rh", "Rh", "Rh", "Rh", "Nb", "Nb", "Nb", "Nb", "Rh", "Rh", "Rh", "Rh", "H", "H", "H", "H", "H", "H", "H", "H", "C", "C", "C", "C", "C", "C", "C", "C", "C", "C", "C", "C", "C", "C", "C", "C", "C", "C", "C", "C", "C", "C", "C", "C", "C", "C", "C", "C", "C", "C", "C", "C", "C", "C", "C", "C", "C", "C", "C", "C", "C", "C", "C", "C", "C", "C", "C", "C", "C", "C", "C", "C", "C", "C", "C", "C", "C", "C", "C", "C", "C", "C", "C", "C", "C", "C", "C", "C", "C", "C", "C", "C", "C", "C", "C", "C", "C", "C", "C", "C", "C", "C", "C", "C", "C", "C", "C", "C", "C", "C", "C", "C", "C", "C", "C", "C", "C", "C", "C", "C", "C", "C", "C", "C", "C", "C", "C", "C", "C", "C", "C", "C", "C", "C", "C", "C", "C", "C", "C", "C", "C", "C", "C", "C", "C", "C", "C", "C", "C", "C", "C", "C", "C", "C", "C", "C", "C", "C", "C", "C", "C", "C", "C", "C", "C", "C", "C", "C", "C", "C", "C", "C", "C", "C", "C", "C", "C", "C", "C", "C", "C", "C", "C", "C", "C", "C", "C", "C", "C", "C", "C", "C", "C", "C", "C", "C", "H", "H", "H", "H", "H", "H", "H", "H", "Rh", "Rh", "Rh", "Rh", "Nb", "Nb", "Nb", "Nb", "Rh", "Rh", "Rh", "Rh", "Nb", "Nb", "Nb", "Nb", "Rh", "Rh", "Rh", "Rh", "Nb", "Nb", "Nb", "Nb"], "cartesian_positions_angstrom": [[1.267, -8.705, -16.509], [-4.345, -2.145, -16.511], [-0.682, -6.557, -16.512], [-2.514, -4.355, -16.505], [0.005, -4.352, -15.022], [1.744, -6.484, -15.011], [-1.727, -2.222, -15.01], [-1.244, -8.714, -14.992], [-2.51, -4.359, -13.782], [-4.266, -2.13, -13.779], [-0.744, -6.582, -13.775], [1.278, -8.713, -13.781], [-1.261, -6.534, -11.63], [-2.517, -4.36, -11.627], [-3.774, -2.182, -11.629], [-2.511, 0.005, -11.62], [-1.258, -2.179, -11.622], [2.515, -8.725, -11.623], [1.257, -6.541, -11.62], [0.0, -4.361, -11.617], [-1.258, -2.18, -10.515], [1.258, -6.543, -10.514], [-2.515, 0.002, -10.507], [-1.257, -6.541, -10.507], [-0.002, 0.001, -10.509], [-3.777, -2.178, -10.505], [-0.0, -4.36, -10.512], [-2.517, -4.36, -10.502], [-2.52, -5.816, -10.03], [-1.259, -7.994, -10.029], [-3.777, -3.633, -10.028], [-2.515, -1.453, -10.028], [-1.258, -3.632, -10.026], [-0.002, -1.453, -10.026], [0.002, -5.814, -10.027], [1.26, -7.994, -10.022], [-2.516, -5.816, -8.476], [-1.259, -3.634, -8.474], [-3.774, -3.634, -8.474], [-1.257, -7.997, -8.475], [-2.517, -1.454, -8.476], [0.0, -5.817, -8.476], [0.002, -1.455, -8.475], [1.258, -7.996, -8.474], [-2.516, -2.906, -7.962], [0.0, -7.27, -7.961], [0.001, -2.909, -7.965], [-3.776, -0.729, -7.966], [-2.517, -7.27, -7.965], [-1.258, -0.728, -7.966], [1.259, -5.089, -7.966], [-1.258, -5.089, -7.965], [0.001, -7.266, -6.419], [0.001, -2.908, -6.422], [-1.258, -0.728, -6.424], [-2.517, -2.909, -6.42], [-3.776, -0.728, -6.424], [-2.516, -7.267, -6.422], [1.26, -5.088, -6.423], [-1.258, -5.087, -6.422], [0.001, -0.001, -5.912], [-3.776, -2.181, -5.91], [-1.259, -2.181, -5.91], [1.26, -6.541, -5.908], [-1.258, -6.54, -5.907], [-2.517, -0.001, -5.911], [-2.517, -4.362, -5.907], [0.001, -4.361, -5.909], [1.259, -6.54, -4.366], [-3.777, -2.18, -4.368], [-1.259, -2.18, -4.368], [-1.259, -6.54, -4.364], [0.0, -0.002, -4.369], [0.001, -4.361, -4.366], [-2.517, -4.361, -4.366], [-0.0, -8.722, -4.368], [-0.0, -1.455, -3.853], [1.259, -7.995, -3.854], [0.0, -5.814, -3.853], [-2.518, -1.454, -3.853], [-1.259, -7.995, -3.854], [-2.518, -5.814, -3.852], [-3.776, -3.633, -3.853], [-1.258, -3.633, -3.854], [0.0, -1.454, -2.313], [1.259, -7.995, -2.313], [0.0, -5.814, -2.313], [-2.518, -1.454, -2.313], [-1.259, -7.995, -2.313], [-2.518, -5.814, -2.313], [-3.777, -3.634, -2.313], [-1.259, -3.634, -2.313], [-3.777, -0.727, -1.799], [-2.518, -7.268, -1.799], [1.259, -5.088, -1.799], [-1.259, -0.727, -1.799], [0.0, -7.268, -1.799], [-1.259, -5.088, -1.799], [-2.518, -2.907, -1.799], [0.0, -2.907, -1.799], [-3.777, -0.727, -0.257], [-2.518, -7.268, -0.257], [1.259, -5.088, -0.257], [-1.259, -0.727, -0.257], [0.0, -7.268, -0.257], [-1.259, -5.088, -0.257], [-2.518, -2.907, -0.257], [0.0, -2.907, -0.257], [-2.518, 0.0, 0.257], [-1.259, -6.541, 0.257], [-2.518, -4.361, 0.257], [0.0, 0.0, 0.257], [1.259, -6.541, 0.257], [0.0, -4.361, 0.257], [-1.259, -2.18, 0.257], [-3.777, -2.18, 0.257], [-2.518, 0.0, 1.799], [-1.259, -6.541, 1.799], [-2.518, -4.361, 1.799], [0.0, 0.0, 1.799], [1.259, -6.541, 1.799], [0.0, -4.361, 1.799], [-1.259, -2.18, 1.799], [-3.777, -2.18, 1.799], [1.259, -7.995, 2.313], [0.0, -5.814, 2.313], [-1.259, -3.634, 2.313], [-1.259, -7.995, 2.313], [-2.518, -5.814, 2.313], [-3.777, -3.634, 2.313], [0.0, -1.454, 2.313], [-2.518, -1.454, 2.313], [1.259, -7.995, 3.853], [-0.001, -5.815, 3.854], [-1.259, -3.634, 3.853], [-1.257, -7.995, 3.853], [-2.519, -5.814, 3.854], [-3.777, -3.633, 3.854], [0.003, -1.453, 3.853], [-2.514, -1.455, 3.853], [-2.517, -2.908, 4.368], [-3.773, -0.726, 4.366], [-2.516, -7.269, 4.365], [-1.256, -0.726, 4.368], [-1.26, -5.087, 4.368], [0.001, -7.269, 4.368], [-0.001, -2.907, 4.367], [1.258, -5.087, 4.368], [-1.256, -0.726, 5.91], [-3.775, -0.727, 5.908], [0.001, -7.268, 5.91], [-2.517, -7.269, 5.908], [-2.517, -2.91, 5.91], [-1.259, -5.086, 5.91], [0.0, -2.907, 5.91], [1.258, -5.086, 5.91], [-3.775, -2.181, 6.422], [-5.033, -0.0, 6.423], [1.26, -6.54, 6.422], [0.002, -8.723, 6.421], [-2.518, -4.363, 6.422], [-0.0, -4.361, 6.422], [-1.26, -2.18, 6.422], [-1.259, -6.541, 6.421], [-3.774, -2.181, 7.965], [0.0, -8.722, 7.964], [-5.037, 0.0, 7.966], [1.259, -6.54, 7.965], [-1.258, -2.181, 7.965], [-2.516, -4.36, 7.964], [-1.258, -6.543, 7.963], [0.003, -4.361, 7.964], [1.258, -7.994, 8.475], [-1.259, -7.996, 8.476], [-2.516, -1.454, 8.477], [-3.774, -3.634, 8.475], [-2.516, -5.813, 8.475], [-1.256, -3.635, 8.475], [0.002, -1.454, 8.474], [-0.002, -5.815, 8.475], [-3.775, -3.634, 10.023], [-1.26, -7.997, 10.027], [0.003, -1.454, 10.026], [-2.518, -5.816, 10.026], [1.262, -7.997, 10.028], [-2.517, -1.455, 10.029], [-1.258, -3.635, 10.029], [0.002, -5.814, 10.029], [0.001, -7.27, 10.5], [-1.26, -5.089, 10.504], [-2.518, -7.269, 10.511], [-1.256, -0.729, 10.505], [-3.775, -0.727, 10.511], [1.261, -5.086, 10.51], [0.004, -2.908, 10.507], [-2.518, -2.909, 10.507], [-2.519, -7.267, 11.617], [-3.777, -0.73, 11.617], [1.266, -5.084, 11.617], [-2.521, -2.908, 11.619], [0.008, -2.903, 11.622], [-1.255, -5.091, 11.627], [-1.256, -0.725, 11.628], [0.001, -7.269, 11.625], [-3.855, -2.945, 13.787], [-1.815, -5.067, 13.779], [-0.803, -0.794, 13.787], [-0.037, -7.288, 13.787], [-1.336, -2.93, 14.998], [0.727, -5.165, 15.014], [-3.346, -0.709, 15.021], [-2.547, -7.302, 15.03], [-0.039, -7.292, 16.511], [-0.729, -0.782, 16.517], [-1.876, -5.093, 16.517], [-3.836, -2.95, 16.516], [-1.303, -2.94, 17.964], [-3.238, -0.743, 17.916], [0.626, -5.14, 17.953], [-2.567, -7.299, 17.919], [-3.806, -2.937, 19.37], [-0.696, -0.763, 19.372], [-1.913, -5.115, 19.373], [-0.064, -7.305, 19.368], [-1.26, -2.957, 20.825], [-3.203, -0.757, 20.776], [0.591, -5.124, 20.827], [-2.605, -7.282, 20.792]]}}, {"contact_face": "(100)", "contact_strains_percent": [5.1, -4.8], "area_angstrom2": 54.9, "formula": "C200H20Nb20Rh25", "electron_barrier_eV": 4.06, "hole_barrier_eV": 1.24, "interface_energy_J_per_m2": 1.07, "k_mesh": [6, 4, 1], "largest_force_eV_per_angstrom": 0.238, "relaxation_settled": true, "thickest_mixed_layer_angstrom": 0.0, "contact_atoms": 45, "contact_atoms_over_3.6_angstrom_from_the_semiconductors": 35, "structure_from_the_learned_potential": {"lattice_angstrom": [[-5.035, 0.0, 0.0], [-1.259, -10.902, 0.0], [1.795, 0.647, 36.617]], "species": ["Rh", "Rh", "Rh", "Rh", "Rh", "Nb", "Nb", "Nb", "Nb", "Nb", "Rh", "Rh", "Rh", "Rh", "Rh", "H", "H", "H", "H", "H", "H", "H", "H", "H", "H", "C", "C", "C", "C", "C", "C", "C", "C", "C", "C", "C", "C", "C", "C", "C", "C", "C", "C", "C", "C", "C", "C", "C", "C", "C", "C", "C", "C", "C", "C", "C", "C", "C", "C", "C", "C", "C", "C", "C", "C", "C", "C", "C", "C", "C", "C", "C", "C", "C", "C", "C", "C", "C", "C", "C", "C", "C", "C", "C", "C", "C", "C", "C", "C", "C", "C", "C", "C", "C", "C", "C", "C", "C", "C", "C", "C", "C", "C", "C", "C", "C", "C", "C", "C", "C", "C", "C", "C", "C", "C", "C", "C", "C", "C", "C", "C", "C", "C", "C", "C", "C", "C", "C", "C", "C", "C", "C", "C", "C", "C", "C", "C", "C", "C", "C", "C", "C", "C", "C", "C", "C", "C", "C", "C", "C", "C", "C", "C", "C", "C", "C", "C", "C", "C", "C", "C", "C", "C", "C", "C", "C", "C", "C", "C", "C", "C", "C", "C", "C", "C", "C", "C", "C", "C", "C", "C", "C", "C", "C", "C", "C", "C", "C", "C", "C", "C", "C", "C", "C", "C", "C", "C", "C", "C", "C", "C", "C", "C", "C", "C", "C", "C", "C", "C", "C", "C", "C", "C", "C", "C", "C", "C", "C", "C", "C", "C", "C", "C", "C", "C", "H", "H", "H", "H", "H", "H", "H", "H", "H", "H", "Rh", "Rh", "Rh", "Rh", "Rh", "Nb", "Nb", "Nb", "Nb", "Nb", "Rh", "Rh", "Rh", "Rh", "Rh", "Nb", "Nb", "Nb", "Nb", "Nb", "Rh", "Rh", "Rh", "Rh", "Rh", "Nb", "Nb", "Nb", "Nb", "Nb"], "cartesian_positions_angstrom": [[-1.032, 0.032, -16.52], [-4.065, -8.693, -16.51], [-4.291, -2.143, -16.503], [-0.786, -6.507, -16.488], [-2.532, -4.322, -16.486], [-5.047, -4.322, -15.007], [-3.339, -6.501, -15.013], [-1.744, -2.142, -15.023], [-1.575, -8.676, -15.029], [-4.797, -10.86, -15.035], [-2.533, -4.319, -13.789], [-0.839, -6.511, -13.787], [-4.243, -2.13, -13.795], [-4.112, -8.698, -13.794], [-2.263, -10.859, -13.802], [-1.25, -6.53, -11.626], [-5.03, -8.721, -11.618], [-2.507, -4.353, -11.625], [-2.516, -8.717, -11.611], [-6.3, -10.902, -11.619], [-3.781, -2.185, -11.625], [-3.765, -6.538, -11.605], [-5.03, -4.356, -11.609], [-3.779, -10.906, -11.612], [-1.253, -2.189, -11.613], [-2.515, -8.72, -10.504], [-5.034, -4.359, -10.505], [-3.773, -6.541, -10.501], [-1.261, -10.896, -10.503], [-5.029, -8.721, -10.5], [-3.772, -10.902, -10.504], [-1.252, -6.537, -10.501], [-2.514, -4.357, -10.498], [-1.26, -2.18, -10.509], [-3.778, -2.177, -10.501], [-1.254, -7.991, -10.026], [-2.516, -1.454, -10.02], [-5.032, -10.175, -10.024], [-2.514, -5.813, -10.022], [-3.775, -3.633, -10.024], [-5.03, -5.811, -10.019], [-1.256, -3.632, -10.02], [-5.037, -1.45, -10.024], [-3.771, -7.994, -10.017], [-2.516, -10.172, -10.014], [-2.518, -1.452, -8.471], [-1.255, -7.992, -8.474], [-5.031, -5.808, -8.472], [-5.032, -1.451, -8.472], [-1.255, -3.633, -8.469], [-2.517, -5.816, -8.468], [-3.774, -3.631, -8.471], [-5.035, -10.169, -8.472], [-3.775, -7.989, -8.469], [-2.515, -10.172, -8.466], [-1.257, -9.442, -7.956], [-3.773, -5.083, -7.955], [-3.773, -0.722, -7.958], [-1.258, -0.726, -7.961], [-2.513, -7.269, -7.954], [-2.516, -2.905, -7.958], [-3.775, -9.444, -7.955], [-1.258, -5.088, -7.955], [-5.036, -7.262, -7.954], [-5.031, -2.905, -7.956], [-1.261, -9.451, -6.416], [-3.775, -0.725, -6.417], [-3.777, -5.084, -6.415], [-1.257, -0.73, -6.421], [-1.257, -5.085, -6.414], [-2.519, -7.264, -6.413], [-2.517, -2.905, -6.418], [-3.777, -9.45, -6.414], [-5.036, -7.267, -6.413], [-5.032, -2.904, -6.416], [-3.774, -2.178, -5.902], [-2.518, -8.72, -5.902], [-1.257, -2.181, -5.905], [-1.259, -6.538, -5.899], [-2.513, -0.003, -5.902], [-5.037, -8.722, -5.904], [-6.295, -10.905, -5.901], [-5.034, -4.356, -5.902], [-3.779, -6.537, -5.9], [-2.517, -4.358, -5.904], [-3.774, -2.183, -4.362], [-1.258, -6.538, -4.36], [-2.514, -8.72, -4.362], [-1.258, -2.178, -4.366], [-5.034, -8.716, -4.365], [-5.038, -4.364, -4.364], [-2.514, 0.004, -4.363], [-1.259, -10.899, -4.361], [-3.777, -6.541, -4.362], [-2.518, -4.362, -4.365], [-5.032, -1.452, -3.851], [-2.518, -1.451, -3.852], [-5.033, -10.17, -3.853], [-1.257, -7.992, -3.85], [-2.517, -10.171, -3.849], [-3.773, -7.994, -3.85], [-5.033, -5.814, -3.849], [-2.519, -5.815, -3.85], [-3.779, -3.637, -3.852], [-1.259, -3.632, -3.852], [-5.036, -1.454, -2.313], [-2.518, -1.454, -2.313], [-5.036, -10.175, -2.313], [-1.259, -7.995, -2.313], [-2.518, -10.175, -2.313], [-3.777, -7.995, -2.313], [-5.036, -5.814, -2.313], [-2.518, -5.814, -2.313], [-3.777, -3.634, -2.313], [-1.259, -3.634, -2.313], [-3.777, -0.727, -1.799], [-1.259, -0.727, -1.799], [-3.777, -9.448, -1.799], [-5.036, -7.268, -1.799], [-1.259, -9.448, -1.799], [-2.518, -7.268, -1.799], [-3.777, -5.088, -1.799], [-1.259, -5.088, -1.799], [-2.518, -2.907, -1.799], [-5.036, -2.907, -1.799], [-3.777, -0.727, -0.257], [-1.259, -0.727, -0.257], [-3.777, -9.448, -0.257], [-5.036, -7.268, -0.257], [-1.259, -9.448, -0.257], [-2.518, -7.268, -0.257], [-3.777, -5.088, -0.257], [-1.259, -5.088, -0.257], [-2.518, -2.907, -0.257], [-5.036, -2.907, -0.257], [-3.777, -10.902, 0.257], [-1.259, -10.902, 0.257], [-2.518, -8.722, 0.257], [-3.777, -6.541, 0.257], [-5.036, -8.722, 0.257], [-1.259, -6.541, 0.257], [-2.518, -4.361, 0.257], [-5.036, -4.361, 0.257], [-1.259, -2.18, 0.257], [-3.777, -2.18, 0.257], [-3.777, -10.902, 1.799], [-1.259, -10.902, 1.799], [-2.518, -8.722, 1.799], [-3.777, -6.541, 1.799], [-5.036, -8.722, 1.799], [-1.259, -6.541, 1.799], [-2.518, -4.361, 1.799], [-5.036, -4.361, 1.799], [-1.259, -2.18, 1.799], [-3.777, -2.18, 1.799], [-2.518, -10.175, 2.313], [-5.036, -10.175, 2.313], [-1.259, -7.995, 2.313], [-2.518, -5.814, 2.313], [-3.777, -7.995, 2.313], [-5.036, -5.814, 2.313], [-1.259, -3.634, 2.313], [-3.777, -3.634, 2.313], [-5.036, -1.454, 2.313], [-2.518, -1.454, 2.313], [-2.517, -10.172, 3.85], [-5.036, -10.175, 3.852], [-1.259, -7.998, 3.851], [-2.515, -5.818, 3.853], [-3.778, -7.993, 3.849], [-5.036, -5.817, 3.849], [-1.259, -3.634, 3.851], [-3.775, -3.635, 3.851], [-5.035, -1.452, 3.851], [-2.514, -1.454, 3.85], [-1.258, -0.724, 4.366], [-3.774, -0.728, 4.362], [-1.258, -9.45, 4.367], [-2.518, -7.273, 4.365], [-5.036, -2.906, 4.362], [-3.778, -9.448, 4.363], [-1.256, -5.087, 4.365], [-2.517, -2.907, 4.364], [-3.777, -5.09, 4.365], [-5.037, -7.27, 4.366], [-2.514, -2.905, 5.904], [-3.773, -0.73, 5.904], [-1.258, -0.724, 5.906], [-3.774, -5.087, 5.906], [-2.512, -7.267, 5.906], [-5.034, -2.904, 5.904], [-1.255, -9.452, 5.907], [-5.035, -7.264, 5.907], [-1.254, -5.084, 5.906], [-3.773, -9.451, 5.906], [0.004, -0.006, 6.418], [-5.031, -4.358, 6.415], [-3.773, -6.541, 6.418], [-3.773, -2.182, 6.42], [-1.255, -6.536, 6.419], [-2.514, -4.359, 6.416], [-2.514, -8.722, 6.416], [-1.258, -2.177, 6.419], [-2.518, -0.002, 6.419], [-5.032, -8.72, 6.415], [-1.256, -10.898, 7.963], [-3.774, -2.175, 7.963], [-2.516, -8.724, 7.961], [-3.77, -6.548, 7.964], [-2.51, -4.361, 7.965], [-5.029, -4.363, 7.963], [-5.033, -8.719, 7.965], [-1.252, -6.543, 7.964], [-3.774, -10.897, 7.97], [-1.255, -2.174, 7.968], [-2.518, -1.452, 8.437], [-5.036, -10.172, 8.439], [-1.26, -7.996, 8.445], [-3.771, -8.001, 8.446], [-1.249, -3.632, 8.433], [-5.027, -5.818, 8.442], [-5.03, -1.447, 8.445], [-2.512, -10.175, 8.451], [-2.511, -5.817, 8.446], [-3.77, -3.63, 8.442], [-2.498, -10.175, 9.555], [-5.024, -1.443, 9.549], [-3.775, -8.002, 9.554], [-3.768, -3.633, 9.546], [-2.514, -5.816, 9.554], [-1.265, -8.002, 9.562], [-5.021, -5.808, 9.559], [-5.029, -10.183, 9.565], [-2.515, -1.449, 9.566], [-1.248, -3.634, 9.558], [-2.225, -8.012, 11.731], [-4.071, -5.849, 11.738], [-0.823, -3.673, 11.734], [-5.49, -10.195, 11.726], [-2.53, -1.483, 11.729], [-1.53, -5.848, 12.967], [-4.756, -8.03, 12.962], [-3.317, -3.664, 12.954], [-5.046, -1.484, 12.939], [-2.985, -10.206, 12.947], [-2.519, -1.499, 14.424], [-0.761, -3.678, 14.44], [-5.527, -10.216, 14.427], [-4.023, -5.853, 14.455], [-2.25, -8.03, 14.448], [-1.499, -5.856, 15.882], [-3.267, -3.676, 15.866], [-3.013, -10.22, 15.838], [-4.771, -8.038, 15.865], [-5.031, -1.497, 15.838], [-4.014, -5.857, 17.292], [-0.743, -3.679, 17.286], [-5.534, -10.226, 17.264], [-2.256, -8.041, 17.278], [-2.511, -1.503, 17.27], [-1.5, -5.858, 18.712], [-3.257, -3.678, 18.711], [-3.015, -10.221, 18.666], [-4.778, -8.039, 18.686], [-5.022, -1.499, 18.682]]}, "structure_relaxed_in_r2scan": {"lattice_angstrom": [[-5.035, 0.0, 0.0], [-1.259, -10.902, 0.0], [1.794, 0.708, 36.617]], "species": ["Rh", "Rh", "Rh", "Rh", "Rh", "Nb", "Nb", "Nb", "Nb", "Nb", "Rh", "Rh", "Rh", "Rh", "Rh", "H", "H", "H", "H", "H", "H", "H", "H", "H", "H", "C", "C", "C", "C", "C", "C", "C", "C", "C", "C", "C", "C", "C", "C", "C", "C", "C", "C", "C", "C", "C", "C", "C", "C", "C", "C", "C", "C", "C", "C", "C", "C", "C", "C", "C", "C", "C", "C", "C", "C", "C", "C", "C", "C", "C", "C", "C", "C", "C", "C", "C", "C", "C", "C", "C", "C", "C", "C", "C", "C", "C", "C", "C", "C", "C", "C", "C", "C", "C", "C", "C", "C", "C", "C", "C", "C", "C", "C", "C", "C", "C", "C", "C", "C", "C", "C", "C", "C", "C", "C", "C", "C", "C", "C", "C", "C", "C", "C", "C", "C", "C", "C", "C", "C", "C", "C", "C", "C", "C", "C", "C", "C", "C", "C", "C", "C", "C", "C", "C", "C", "C", "C", "C", "C", "C", "C", "C", "C", "C", "C", "C", "C", "C", "C", "C", "C", "C", "C", "C", "C", "C", "C", "C", "C", "C", "C", "C", "C", "C", "C", "C", "C", "C", "C", "C", "C", "C", "C", "C", "C", "C", "C", "C", "C", "C", "C", "C", "C", "C", "C", "C", "C", "C", "C", "C", "C", "C", "C", "C", "C", "C", "C", "C", "C", "C", "C", "C", "C", "C", "C", "C", "C", "C", "C", "C", "C", "C", "C", "C", "C", "H", "H", "H", "H", "H", "H", "H", "H", "H", "H", "Rh", "Rh", "Rh", "Rh", "Rh", "Nb", "Nb", "Nb", "Nb", "Nb", "Rh", "Rh", "Rh", "Rh", "Rh", "Nb", "Nb", "Nb", "Nb", "Nb", "Rh", "Rh", "Rh", "Rh", "Rh", "Nb", "Nb", "Nb", "Nb", "Nb"], "cartesian_positions_angstrom": [[-1.032, -0.001, -16.507], [-4.057, -8.724, -16.509], [-4.298, -2.177, -16.503], [-0.779, -6.539, -16.506], [-2.536, -4.356, -16.502], [-5.05, -4.361, -15.015], [-3.323, -6.535, -15.024], [-1.756, -2.186, -15.013], [-1.56, -8.712, -15.03], [-4.799, -10.903, -15.023], [-2.534, -4.357, -13.788], [-0.812, -6.552, -13.791], [-4.264, -2.167, -13.788], [-4.084, -8.734, -13.794], [-2.269, -10.897, -13.792], [-1.257, -6.533, -11.625], [-5.031, -8.713, -11.628], [-2.51, -4.358, -11.623], [-2.524, -8.724, -11.623], [-6.303, -10.902, -11.625], [-3.775, -2.184, -11.625], [-3.775, -6.541, -11.62], [-5.034, -4.358, -11.618], [-3.776, -10.898, -11.621], [-1.256, -2.18, -11.616], [-2.519, -8.72, -10.514], [-5.035, -4.358, -10.512], [-3.779, -6.542, -10.514], [-1.257, -10.898, -10.508], [-5.034, -8.721, -10.51], [-3.778, -10.897, -10.511], [-1.256, -6.542, -10.502], [-2.518, -4.356, -10.499], [-1.258, -2.175, -10.51], [-3.777, -2.174, -10.502], [-1.259, -7.997, -10.025], [-2.516, -1.448, -10.027], [-5.035, -10.172, -10.023], [-2.52, -5.814, -10.031], [-3.778, -3.629, -10.024], [-5.034, -5.811, -10.028], [-1.257, -3.629, -10.028], [-5.035, -1.449, -10.023], [-3.776, -7.994, -10.028], [-2.516, -10.174, -10.03], [-2.516, -1.451, -8.476], [-1.258, -7.994, -8.472], [-5.035, -5.815, -8.477], [-5.035, -1.453, -8.472], [-1.26, -3.631, -8.474], [-2.514, -5.811, -8.476], [-3.772, -3.63, -8.471], [-5.034, -10.176, -8.47], [-3.773, -7.995, -8.479], [-2.514, -10.178, -8.482], [-1.259, -9.45, -7.965], [-3.776, -5.086, -7.965], [-3.775, -0.729, -7.963], [-1.258, -0.726, -7.961], [-2.517, -7.264, -7.962], [-2.516, -2.902, -7.961], [-3.771, -9.449, -7.966], [-1.256, -5.084, -7.962], [-5.032, -7.268, -7.96], [-5.034, -2.908, -7.964], [-1.254, -9.444, -6.423], [-3.774, -0.729, -6.421], [-3.775, -5.09, -6.422], [-1.26, -0.726, -6.42], [-1.258, -5.088, -6.419], [-2.514, -7.268, -6.42], [-2.517, -2.909, -6.419], [-3.773, -9.444, -6.423], [-5.03, -7.267, -6.417], [-5.036, -2.911, -6.422], [-3.778, -2.183, -5.91], [-2.513, -8.721, -5.905], [-1.257, -2.18, -5.912], [-1.255, -6.541, -5.907], [-2.518, 0.004, -5.909], [-5.032, -8.721, -5.903], [-6.292, -10.9, -5.915], [-5.032, -4.363, -5.907], [-3.771, -6.541, -5.902], [-2.517, -4.362, -5.906], [-3.776, -2.177, -4.368], [-1.256, -6.542, -4.366], [-2.521, -8.719, -4.363], [-1.255, -2.184, -4.37], [-5.035, -8.72, -4.361], [-5.03, -4.362, -4.365], [-2.516, 0.0, -4.367], [-1.261, -10.901, -4.373], [-3.775, -6.536, -4.362], [-2.515, -4.361, -4.363], [-5.035, -1.451, -3.853], [-2.513, -1.454, -3.854], [-5.036, -10.176, -3.855], [-1.26, -7.995, -3.852], [-2.517, -10.174, -3.852], [-3.778, -7.989, -3.852], [-5.035, -5.814, -3.851], [-2.514, -5.815, -3.852], [-3.774, -3.63, -3.854], [-1.253, -3.636, -3.852], [-5.036, -1.454, -2.313], [-2.518, -1.454, -2.313], [-5.036, -10.175, -2.313], [-1.259, -7.995, -2.313], [-2.518, -10.175, -2.313], [-3.777, -7.995, -2.313], [-5.036, -5.814, -2.313], [-2.518, -5.814, -2.313], [-3.777, -3.634, -2.313], [-1.259, -3.634, -2.313], [-3.777, -0.727, -1.799], [-1.259, -0.727, -1.799], [-3.777, -9.448, -1.799], [-5.036, -7.268, -1.799], [-1.259, -9.448, -1.799], [-2.518, -7.268, -1.799], [-3.777, -5.088, -1.799], [-1.259, -5.088, -1.799], [-2.518, -2.907, -1.799], [-5.036, -2.907, -1.799], [-3.777, -0.727, -0.257], [-1.259, -0.727, -0.257], [-3.777, -9.448, -0.257], [-5.036, -7.268, -0.257], [-1.259, -9.448, -0.257], [-2.518, -7.268, -0.257], [-3.777, -5.088, -0.257], [-1.259, -5.088, -0.257], [-2.518, -2.907, -0.257], [-5.036, -2.907, -0.257], [-3.777, -10.902, 0.257], [-1.259, -10.902, 0.257], [-2.518, -8.722, 0.257], [-3.777, -6.541, 0.257], [-5.036, -8.722, 0.257], [-1.259, -6.541, 0.257], [-2.518, -4.361, 0.257], [-5.036, -4.361, 0.257], [-1.259, -2.18, 0.257], [-3.777, -2.18, 0.257], [-3.777, -10.902, 1.799], [-1.259, -10.902, 1.799], [-2.518, -8.722, 1.799], [-3.777, -6.541, 1.799], [-5.036, -8.722, 1.799], [-1.259, -6.541, 1.799], [-2.518, -4.361, 1.799], [-5.036, -4.361, 1.799], [-1.259, -2.18, 1.799], [-3.777, -2.18, 1.799], [-2.518, -10.175, 2.313], [-5.036, -10.175, 2.313], [-1.259, -7.995, 2.313], [-2.518, -5.814, 2.313], [-3.777, -7.995, 2.313], [-5.036, -5.814, 2.313], [-1.259, -3.634, 2.313], [-3.777, -3.634, 2.313], [-5.036, -1.454, 2.313], [-2.518, -1.454, 2.313], [-2.516, -10.174, 3.852], [-5.031, -10.176, 3.855], [-1.255, -7.991, 3.853], [-2.514, -5.813, 3.855], [-3.771, -7.992, 3.851], [-5.034, -5.816, 3.85], [-1.257, -3.636, 3.853], [-3.775, -3.631, 3.853], [-5.032, -1.452, 3.852], [-2.516, -1.451, 3.85], [-1.257, -0.727, 4.366], [-3.774, -0.727, 4.367], [-1.255, -9.447, 4.36], [-2.514, -7.267, 4.366], [-5.037, -2.906, 4.364], [-3.773, -9.446, 4.365], [-1.254, -5.088, 4.367], [-2.514, -2.904, 4.362], [-3.777, -5.087, 4.365], [-5.029, -7.268, 4.367], [-2.514, -2.904, 5.904], [-3.772, -0.729, 5.912], [-1.252, -0.728, 5.909], [-3.773, -5.085, 5.908], [-2.516, -7.265, 5.909], [-5.03, -2.906, 5.908], [-1.259, -9.447, 5.904], [-5.034, -7.268, 5.91], [-1.256, -5.087, 5.911], [-3.775, -9.448, 5.91], [0.006, 0.0, 6.417], [-5.033, -4.36, 6.422], [-3.777, -6.538, 6.42], [-3.771, -2.182, 6.422], [-1.255, -6.54, 6.419], [-2.514, -4.356, 6.418], [-2.517, -8.72, 6.42], [-1.256, -2.181, 6.423], [-2.512, -0.001, 6.416], [-5.036, -8.723, 6.42], [-1.256, -10.9, 7.967], [-3.776, -2.18, 7.968], [-2.517, -8.721, 7.969], [-3.779, -6.544, 7.967], [-2.517, -4.361, 7.969], [-5.036, -4.362, 7.973], [-5.032, -8.722, 7.972], [-1.26, -6.541, 7.967], [-3.771, -10.902, 7.969], [-1.253, -2.183, 7.974], [-2.517, -1.456, 8.443], [-5.034, -10.177, 8.444], [-1.258, -7.994, 8.45], [-3.774, -7.996, 8.452], [-1.258, -3.638, 8.448], [-5.037, -5.817, 8.447], [-5.031, -1.45, 8.452], [-2.513, -10.174, 8.456], [-2.518, -5.816, 8.449], [-3.776, -3.633, 8.452], [-2.503, -10.171, 9.563], [-5.03, -1.447, 9.558], [-3.774, -8.0, 9.562], [-3.78, -3.639, 9.558], [-2.52, -5.817, 9.56], [-1.262, -8.004, 9.568], [-5.03, -5.805, 9.565], [-5.028, -10.184, 9.567], [-2.513, -1.454, 9.568], [-1.255, -3.637, 9.571], [-2.24, -7.992, 11.737], [-4.053, -5.827, 11.735], [-0.794, -3.653, 11.732], [-5.506, -10.172, 11.734], [-2.522, -1.463, 11.732], [-1.523, -5.82, 12.966], [-4.764, -8.009, 12.973], [-3.301, -3.638, 12.957], [-5.041, -1.462, 12.959], [-2.997, -10.188, 12.968], [-2.516, -1.47, 14.445], [-0.753, -3.649, 14.446], [-5.533, -10.19, 14.449], [-4.021, -5.826, 14.45], [-2.255, -8.005, 14.452], [-1.503, -5.827, 15.871], [-3.267, -3.648, 15.862], [-3.015, -10.194, 15.862], [-4.776, -8.011, 15.87], [-5.03, -1.471, 15.858], [-4.017, -5.827, 17.282], [-0.745, -3.649, 17.281], [-5.534, -10.196, 17.279], [-2.258, -8.012, 17.28], [-2.511, -1.473, 17.28], [-1.502, -5.829, 18.699], [-3.262, -3.65, 18.702], [-3.014, -10.195, 18.688], [-4.778, -8.012, 18.69], [-5.025, -1.473, 18.698]]}}, {"contact_face": "(101)", "contact_strains_percent": [5.1, 2.1], "area_angstrom2": 43.9, "formula": "C160H16Nb18Rh18", "electron_barrier_eV": 4.29, "hole_barrier_eV": 1.01, "interface_energy_J_per_m2": 1.26, "k_mesh": [6, 4, 1], "largest_force_eV_per_angstrom": 0.33, "relaxation_settled": true, "thickest_mixed_layer_angstrom": 0.0, "contact_atoms": 36, "contact_atoms_over_3.6_angstrom_from_the_semiconductors": 36, "structure_from_the_learned_potential": {"lattice_angstrom": [[5.035, 0.0, 0.0], [0.0, 8.722, 0.0], [-1.347, 2.928, 37.108]], "species": ["Rh", "Rh", "Rh", "Nb", "Nb", "Nb", "Nb", "Nb", "Rh", "Nb", "Rh", "Rh", "H", "H", "H", "H", "H", "H", "H", "H", "C", "C", "C", "C", "C", "C", "C", "C", "C", "C", "C", "C", "C", "C", "C", "C", "C", "C", "C", "C", "C", "C", "C", "C", "C", "C", "C", "C", "C", "C", "C", "C", "C", "C", "C", "C", "C", "C", "C", "C", "C", "C", "C", "C", "C", "C", "C", "C", "C", "C", "C", "C", "C", "C", "C", "C", "C", "C", "C", "C", "C", "C", "C", "C", "C", "C", "C", "C", "C", "C", "C", "C", "C", "C", "C", "C", "C", "C", "C", "C", "C", "C", "C", "C", "C", "C", "C", "C", "C", "C", "C", "C", "C", "C", "C", "C", "C", "C", "C", "C", "C", "C", "C", "C", "C", "C", "C", "C", "C", "C", "C", "C", "C", "C", "C", "C", "C", "C", "C", "C", "C", "C", "C", "C", "C", "C", "C", "C", "C", "C", "C", "C", "C", "C", "C", "C", "C", "C", "C", "C", "C", "C", "C", "C", "C", "C", "C", "C", "C", "C", "C", "C", "C", "C", "C", "C", "C", "C", "C", "C", "H", "H", "H", "H", "H", "H", "H", "H", "Rh", "Rh", "Nb", "Rh", "Nb", "Nb", "Nb", "Nb", "Nb", "Rh", "Rh", "Rh", "Nb", "Nb", "Nb", "Rh", "Rh", "Rh", "Nb", "Nb", "Nb", "Rh", "Rh", "Rh"], "cartesian_positions_angstrom": [[2.085, 5.835, -16.255], [2.076, 8.729, -16.248], [2.092, 2.915, -16.249], [4.671, 4.37, -16.223], [4.66, 1.453, -16.203], [4.648, 7.284, -16.198], [2.624, 1.435, -14.146], [2.618, 4.391, -14.17], [0.111, 2.926, -14.093], [2.626, 7.287, -14.123], [0.107, 5.823, -14.089], [0.102, 8.736, -14.059], [2.516, 4.364, -11.617], [5.045, 8.729, -11.62], [3.799, 6.525, -11.602], [1.254, 6.539, -11.609], [3.802, 2.184, -11.613], [5.044, 4.359, -11.606], [2.512, 8.733, -11.608], [1.251, 2.186, -11.615], [5.039, 4.364, -10.501], [3.782, 2.182, -10.504], [5.042, 8.722, -10.509], [1.264, 6.536, -10.501], [3.776, 6.54, -10.493], [2.522, 4.366, -10.502], [1.261, 2.179, -10.506], [2.519, 8.72, -10.497], [3.782, 0.724, -10.029], [1.262, 0.727, -10.026], [2.518, 7.268, -10.016], [2.518, 2.911, -10.026], [5.041, 7.269, -10.02], [1.262, 5.085, -10.016], [3.781, 5.087, -10.019], [5.043, 2.911, -10.023], [3.782, 0.729, -8.478], [1.26, 0.729, -8.476], [2.522, 7.274, -8.468], [1.263, 5.086, -8.472], [5.039, 7.272, -8.473], [3.78, 5.088, -8.474], [2.519, 2.914, -8.48], [5.043, 2.912, -8.476], [5.038, 1.459, -7.958], [3.78, 3.634, -7.962], [0.004, 5.817, -7.966], [1.264, 3.636, -7.958], [1.261, 7.997, -7.963], [2.522, 1.461, -7.967], [2.521, 5.816, -7.966], [3.783, 7.998, -7.96], [1.262, 3.637, -6.418], [3.778, 3.637, -6.42], [1.262, 7.997, -6.421], [0.004, 5.815, -6.423], [0.003, 1.456, -6.415], [2.522, 5.812, -6.425], [2.521, 1.454, -6.422], [3.778, 7.996, -6.418], [1.263, 2.183, -5.907], [3.778, 6.541, -5.911], [3.779, 2.184, -5.908], [2.52, 4.361, -5.905], [1.264, 6.54, -5.909], [2.521, 8.723, -5.903], [0.002, 4.362, -5.912], [0.002, 0.003, -5.907], [3.778, 6.545, -4.368], [1.26, 6.543, -4.365], [1.261, 2.184, -4.365], [2.52, 4.363, -4.364], [3.776, 2.183, -4.366], [2.52, 0.006, -4.363], [0.004, 0.004, -4.364], [-0.001, 4.36, -4.371], [3.779, 5.091, -3.853], [1.259, 5.087, -3.855], [0.002, 7.271, -3.852], [3.78, 0.73, -3.855], [2.519, 7.273, -3.855], [1.262, 0.732, -3.853], [0.001, 2.907, -3.854], [2.52, 2.91, -3.855], [3.777, 5.088, -2.313], [1.259, 5.088, -2.313], [0.0, 7.268, -2.313], [3.777, 0.727, -2.313], [2.518, 7.268, -2.313], [1.259, 0.727, -2.313], [0.0, 2.907, -2.313], [2.518, 2.907, -2.313], [0.0, 5.814, -1.799], [2.518, 5.814, -1.799], [1.259, 7.995, -1.799], [0.0, 1.454, -1.799], [3.777, 7.995, -1.799], [2.518, 1.454, -1.799], [1.259, 3.634, -1.799], [3.777, 3.634, -1.799], [0.0, 5.814, -0.257], [2.518, 5.814, -0.257], [1.259, 7.995, -0.257], [0.0, 1.454, -0.257], [3.777, 7.995, -0.257], [2.518, 1.454, -0.257], [1.259, 3.634, -0.257], [3.777, 3.634, -0.257], [1.259, 6.541, 0.257], [3.777, 6.541, 0.257], [2.518, 8.722, 0.257], [1.259, 2.18, 0.257], [0.0, 0.0, 0.257], [3.777, 2.18, 0.257], [2.518, 4.361, 0.257], [0.0, 4.361, 0.257], [1.259, 6.541, 1.799], [3.777, 6.541, 1.799], [2.518, 8.722, 1.799], [1.259, 2.18, 1.799], [0.0, 0.0, 1.799], [3.777, 2.18, 1.799], [2.518, 4.361, 1.799], [0.0, 4.361, 1.799], [2.518, 7.268, 2.313], [0.0, 7.268, 2.313], [3.777, 0.727, 2.313], [2.518, 2.907, 2.313], [1.259, 0.727, 2.313], [0.0, 2.907, 2.313], [3.777, 5.088, 2.313], [1.259, 5.088, 2.313], [2.514, 7.27, 3.851], [-0.003, 7.268, 3.854], [3.775, 0.729, 3.853], [2.515, 2.911, 3.855], [1.259, 0.731, 3.853], [-0.001, 2.913, 3.856], [3.773, 5.093, 3.855], [1.254, 5.095, 3.857], [1.257, 7.998, 4.365], [3.774, 3.638, 4.367], [-0.004, 5.818, 4.37], [-0.001, 1.458, 4.366], [3.773, 7.996, 4.365], [2.515, 5.819, 4.37], [2.518, 1.458, 4.373], [1.258, 3.64, 4.364], [2.515, 5.814, 5.912], [-0.001, 5.818, 5.909], [1.254, 7.997, 5.907], [3.774, 3.639, 5.909], [3.776, 7.997, 5.905], [-0.003, 1.456, 5.907], [1.253, 3.642, 5.906], [2.514, 1.454, 5.916], [3.776, 6.544, 6.419], [2.516, 8.717, 6.422], [1.254, 2.185, 6.417], [1.256, 6.545, 6.42], [5.031, 4.367, 6.426], [5.033, 8.722, 6.42], [3.776, 2.183, 6.421], [2.513, 4.361, 6.424], [3.776, 6.548, 7.969], [-0.002, 4.37, 7.975], [1.26, 2.187, 7.967], [1.253, 6.551, 7.969], [2.515, 8.73, 7.974], [2.513, 4.365, 7.973], [-0.001, 8.729, 7.97], [3.775, 2.189, 7.972], [3.77, 5.094, 8.452], [2.516, 7.275, 8.446], [0.001, 2.914, 8.45], [1.256, 0.732, 8.453], [3.773, 0.734, 8.449], [1.255, 5.1, 8.458], [2.516, 2.913, 8.449], [5.031, 7.278, 8.449], [3.774, 5.112, 9.568], [1.244, 5.111, 9.568], [1.263, 0.722, 9.563], [0.011, 2.914, 9.561], [2.497, 7.272, 9.562], [0.007, 7.293, 9.557], [2.502, 2.912, 9.557], [3.774, 0.715, 9.564], [0.914, 0.058, 12.002], [0.918, 5.85, 12.001], [3.411, 7.292, 12.036], [0.857, 2.953, 12.024], [3.418, 4.454, 12.104], [3.415, 1.433, 12.115], [1.402, 7.308, 14.115], [1.365, 1.494, 14.143], [1.37, 4.398, 14.14], [3.936, 2.948, 14.192], [3.968, 5.864, 14.194], [3.966, 0.024, 14.193], [3.344, 7.295, 16.465], [3.362, 1.478, 16.437], [3.357, 4.395, 16.445], [0.77, 5.856, 16.396], [0.77, 0.03, 16.395], [0.765, 2.946, 16.396], [1.326, 7.305, 18.601], [1.344, 1.493, 18.584], [1.339, 4.392, 18.596], [3.931, 5.846, 18.648], [3.928, 0.044, 18.646], [3.928, 2.942, 18.644]]}, "structure_relaxed_in_r2scan": {"lattice_angstrom": [[5.035, 0.0, 0.0], [0.0, 8.722, 0.0], [-1.343, 2.935, 37.267]], "species": ["Rh", "Rh", "Rh", "Nb", "Nb", "Nb", "Nb", "Nb", "Rh", "Nb", "Rh", "Rh", "H", "H", "H", "H", "H", "H", "H", "H", "C", "C", "C", "C", "C", "C", "C", "C", "C", "C", "C", "C", "C", "C", "C", "C", "C", "C", "C", "C", "C", "C", "C", "C", "C", "C", "C", "C", "C", "C", "C", "C", "C", "C", "C", "C", "C", "C", "C", "C", "C", "C", "C", "C", "C", "C", "C", "C", "C", "C", "C", "C", "C", "C", "C", "C", "C", "C", "C", "C", "C", "C", "C", "C", "C", "C", "C", "C", "C", "C", "C", "C", "C", "C", "C", "C", "C", "C", "C", "C", "C", "C", "C", "C", "C", "C", "C", "C", "C", "C", "C", "C", "C", "C", "C", "C", "C", "C", "C", "C", "C", "C", "C", "C", "C", "C", "C", "C", "C", "C", "C", "C", "C", "C", "C", "C", "C", "C", "C", "C", "C", "C", "C", "C", "C", "C", "C", "C", "C", "C", "C", "C", "C", "C", "C", "C", "C", "C", "C", "C", "C", "C", "C", "C", "C", "C", "C", "C", "C", "C", "C", "C", "C", "C", "C", "C", "C", "C", "C", "C", "H", "H", "H", "H", "H", "H", "H", "H", "Rh", "Rh", "Nb", "Rh", "Nb", "Nb", "Nb", "Nb", "Nb", "Rh", "Rh", "Rh", "Nb", "Nb", "Nb", "Rh", "Rh", "Rh", "Nb", "Nb", "Nb", "Rh", "Rh", "Rh"], "cartesian_positions_angstrom": [[2.039, 5.823, -16.377], [2.037, 8.73, -16.377], [2.041, 2.916, -16.379], [4.598, 4.368, -16.317], [4.594, 1.461, -16.318], [4.596, 7.277, -16.317], [2.671, 1.46, -14.329], [2.667, 4.37, -14.33], [0.209, 2.917, -14.194], [2.668, 7.278, -14.326], [0.21, 5.822, -14.19], [0.208, 8.73, -14.184], [2.516, 4.362, -11.622], [5.042, 8.725, -11.632], [3.794, 6.541, -11.62], [1.254, 6.547, -11.628], [3.79, 2.194, -11.615], [5.044, 4.364, -11.63], [2.515, 8.725, -11.622], [1.254, 2.194, -11.627], [5.041, 4.367, -10.522], [3.78, 2.186, -10.505], [5.039, 8.727, -10.52], [1.262, 6.544, -10.518], [3.784, 6.543, -10.51], [2.522, 4.366, -10.508], [1.261, 2.189, -10.517], [2.522, 8.727, -10.511], [3.782, 0.732, -10.027], [1.261, 0.734, -10.033], [2.522, 7.27, -10.037], [2.52, 2.912, -10.03], [5.042, 7.274, -10.035], [1.262, 5.094, -10.027], [3.783, 5.09, -10.026], [5.04, 2.916, -10.027], [3.78, 0.725, -8.475], [1.262, 0.73, -8.48], [2.522, 7.268, -8.486], [1.264, 5.092, -8.475], [5.038, 7.27, -8.482], [3.776, 5.088, -8.475], [2.52, 2.906, -8.476], [5.035, 2.904, -8.477], [5.038, 1.452, -7.965], [3.779, 3.636, -7.963], [0.0, 5.815, -7.97], [1.259, 3.637, -7.966], [1.266, 7.997, -7.971], [2.522, 1.45, -7.961], [2.522, 5.818, -7.967], [3.777, 7.993, -7.961], [1.258, 3.633, -6.423], [3.782, 3.635, -6.42], [1.258, 7.996, -6.427], [0.0, 5.807, -6.428], [0.004, 1.451, -6.422], [2.516, 5.81, -6.426], [2.518, 1.452, -6.416], [3.776, 7.996, -6.417], [1.26, 2.181, -5.908], [3.778, 6.537, -5.919], [3.78, 2.18, -5.912], [2.519, 4.358, -5.914], [1.257, 6.54, -5.92], [2.515, 8.719, -5.907], [0.003, 4.359, -5.902], [0.002, -0.002, -5.908], [3.776, 6.538, -4.376], [1.259, 6.54, -4.377], [1.258, 2.177, -4.366], [2.518, 4.358, -4.372], [3.779, 2.176, -4.37], [2.514, -0.002, -4.365], [-0.001, 0.001, -4.366], [0.004, 4.36, -4.359], [3.776, 5.086, -3.856], [1.264, 5.089, -3.854], [-0.0, 7.266, -3.857], [3.774, 0.724, -3.854], [2.518, 7.264, -3.856], [1.258, 0.726, -3.852], [-0.0, 2.905, -3.854], [2.52, 2.904, -3.856], [3.777, 5.088, -2.313], [1.259, 5.088, -2.313], [0.0, 7.268, -2.313], [3.777, 0.727, -2.313], [2.518, 7.268, -2.313], [1.259, 0.727, -2.313], [0.0, 2.907, -2.313], [2.518, 2.907, -2.313], [0.0, 5.814, -1.799], [2.518, 5.814, -1.799], [1.259, 7.995, -1.799], [0.0, 1.454, -1.799], [3.777, 7.995, -1.799], [2.518, 1.454, -1.799], [1.259, 3.634, -1.799], [3.777, 3.634, -1.799], [0.0, 5.814, -0.257], [2.518, 5.814, -0.257], [1.259, 7.995, -0.257], [0.0, 1.454, -0.257], [3.777, 7.995, -0.257], [2.518, 1.454, -0.257], [1.259, 3.634, -0.257], [3.777, 3.634, -0.257], [1.259, 6.541, 0.257], [3.777, 6.541, 0.257], [2.518, 8.722, 0.257], [1.259, 2.18, 0.257], [0.0, 0.0, 0.257], [3.777, 2.18, 0.257], [2.518, 4.361, 0.257], [0.0, 4.361, 0.257], [1.259, 6.541, 1.799], [3.777, 6.541, 1.799], [2.518, 8.722, 1.799], [1.259, 2.18, 1.799], [0.0, 0.0, 1.799], [3.777, 2.18, 1.799], [2.518, 4.361, 1.799], [0.0, 4.361, 1.799], [2.518, 7.268, 2.313], [0.0, 7.268, 2.313], [3.777, 0.727, 2.313], [2.518, 2.907, 2.313], [1.259, 0.727, 2.313], [0.0, 2.907, 2.313], [3.777, 5.088, 2.313], [1.259, 5.088, 2.313], [2.518, 7.27, 3.854], [0.002, 7.268, 3.855], [3.777, 0.731, 3.856], [2.516, 2.91, 3.853], [1.258, 0.729, 3.855], [-0.001, 2.909, 3.855], [3.778, 5.087, 3.854], [1.258, 5.086, 3.855], [1.26, 7.997, 4.366], [3.775, 3.634, 4.366], [-0.0, 5.815, 4.368], [0.001, 1.457, 4.37], [3.778, 7.997, 4.364], [2.518, 5.815, 4.363], [2.517, 1.457, 4.365], [1.258, 3.633, 4.368], [2.516, 5.82, 5.906], [0.0, 5.819, 5.911], [1.26, 8.0, 5.909], [3.776, 3.635, 5.909], [3.776, 8.0, 5.907], [0.002, 1.452, 5.912], [1.26, 3.635, 5.911], [2.517, 1.453, 5.908], [3.775, 6.546, 6.416], [2.519, 8.722, 6.422], [1.26, 2.181, 6.422], [1.259, 6.547, 6.421], [5.035, 4.364, 6.42], [5.036, 8.72, 6.422], [3.777, 2.179, 6.418], [2.518, 4.367, 6.418], [3.775, 6.541, 7.967], [0.002, 4.358, 7.972], [1.258, 2.181, 7.974], [1.257, 6.541, 7.972], [2.516, 8.724, 7.974], [2.517, 4.361, 7.969], [-0.001, 8.722, 7.974], [3.777, 2.182, 7.971], [3.778, 5.086, 8.449], [2.518, 7.269, 8.449], [0.0, 2.906, 8.462], [1.256, 0.728, 8.46], [3.774, 0.729, 8.454], [1.258, 5.088, 8.456], [2.518, 2.908, 8.456], [5.033, 7.268, 8.455], [3.784, 5.094, 9.562], [1.251, 5.089, 9.565], [1.257, 0.728, 9.57], [0.004, 2.905, 9.573], [2.5, 7.269, 9.561], [0.008, 7.278, 9.563], [2.509, 2.905, 9.566], [3.779, 0.719, 9.567], [0.814, 0.036, 12.114], [0.808, 5.849, 12.113], [3.388, 7.302, 12.245], [0.804, 2.944, 12.117], [3.384, 4.4, 12.255], [3.382, 1.486, 12.257], [1.455, 7.303, 14.242], [1.456, 1.491, 14.244], [1.457, 4.394, 14.243], [4.011, 2.942, 14.303], [4.013, 5.851, 14.301], [4.013, 0.034, 14.3], [3.385, 7.304, 16.492], [3.385, 1.489, 16.49], [3.385, 4.397, 16.49], [0.807, 5.85, 16.489], [0.807, 0.036, 16.488], [0.807, 2.943, 16.487], [1.322, 7.305, 18.699], [1.323, 1.491, 18.7], [1.323, 4.397, 18.701], [3.9, 5.85, 18.703], [3.9, 0.037, 18.703], [3.9, 2.943, 18.701]]}}], "notes_on_the_results": {"notes": ["the search could add or remove atoms at the chemical potentials given, as if from a reservoir, and the interface energy includes what that gained; had the two crystals been their only source, with pure elements left over, the same cells would give 1.35 J/m², or less if those elements reacted in turn"]}, "run_times": ["structure search with the learned potential PET-MAD, 3 runs (212 to 265 atoms): 1,807 to 2,629 s each on 16 vCPUs (AMD EPYC, Intel Xeon).", "r²SCAN relaxation in our DFT code, 3 runs (212 to 265 atoms): 451 to 583 s each on 16 vCPUs (AMD EPYC).", "r²SCAN single point in our DFT code, 3 runs (212 to 265 atoms): 1,022 to 1,298 s each on 16 vCPUs (AMD EPYC)."]}